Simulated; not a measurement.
{"material": "amorphous Ta₀.₈Zr₀.₂O₂.₄ on InAs", "family": "amorphous insulators on silicon, germanium and other cubic channels", "design": {"channel": "InAs", "host": "Ta", "guest": "Zr", "share": 0.2, "nitrogen": 0}, "what": "one periodic stack of amorphous Ta₀.₈Zr₀.₂O₂.₄ and InAs(001), with two interfaces", "formula": "In48Ta36Zr9As40O120", "method": "A stack is periodic, with two abrupt interfaces on InAs(001), and has no native oxide, interlayer, hydrogen or fixed charge. Both of the channel's faces end in In. The insulator has just enough extra anions to take the electrons of the faces' cut bonds. The insulator was melted and quenched between the faces by the learned potential PET-MAD, with every mass set to 25 u, under restraints that keep the channel whole, its back bonds free of anions, the anions apart and the film unpolarised. Then r²SCAN relaxed it for up to about eight steps at one k-point, with the channel's inner planes held, and lined up the two sides by the potentials at their atoms. The insulator's edges are medians over 6 cells of the glass alone, which PET-MAD quenched and r²SCAN relaxed. They are from PBE0 with 1/ε∞ of exact exchange, in one snapshot of PET-MAD's zero-point and 300 K vibrations. The channel's edges are HSE06's at r²SCAN's lattice, with the valence edge raised as spin–orbit coupling raises r²SCAN's. The code is our DFT code, but for the channel's lattice and spin–orbit shift and the glass's ε∞, which are VASP's.", "check_against_measurements": {"summary": "This method failed its check, against internal photoemission from one group on 12 channels and photoemission from seven groups on silicon. Between channels, a change in the insulator's conduction edge over the channel's valence edge was 0.68 eV off (root mean square), where 0.5 was allowed and predicting no change gives 0.70. A change of insulator was 0.69 eV off for electrons, against 0.64, and 0.87 for holes, against 0.92. Without silica, both were about twice as far off as predicting no change. Against internal photoemission, the conduction edges of insulators other than silica lay 0.5 eV too low on silicon, on average, and 0.5 eV too high on germanium. Barriers for holes were 0.7 eV too high on average, and Al₂O₃'s and HfO₂'s on silicon 0.9 to 2.3 eV too high. Nine of the alloy channels weren't compared, SiGe among them. The channel's gap, which the barrier for electrons subtracts, is unchecked, as are the density, the permittivity and the bonds.", "properties": {}}, "caveats": ["The potential feels no long-range field, and it sets where the ions near the interface end up, and so the interface's dipole. Melting eight pairs again in r²SCAN moved their mean barriers by up to 0.7 eV, and the standard errors leave that out.", "A stack has a gap if r²SCAN gives it over 0.3 eV at its one k-point. The others are averaged in, and the mean is unsound if they are the majority.", "By our own rule, a cell is partly crystallised if its cations' strongest Bragg peak is over half a perfect crystal's. Glassy ones have 0.15 to 0.4 of it, and some lie between.", "The hybrid's gaps of these glasses can miss those of real films by about 2 eV either way. Silica's is 9.9 eV against a measured 8.9 (Afanas'ev and Stesmans, 2000)."], "this_stack": {"electron_barrier_ev": 2.839, "hole_barrier_ev": 2.489, "r2scan_gap_at_one_k_point_ev": 1.342}, "mean_of_all_stacks": {"electron_barrier_ev": 2.699, "hole_barrier_ev": 2.628, "percent_with_a_gap": 100.0}, "partly_crystallised": false, "strongest_bragg_peak_of_the_cations": 0.208, "mean_atom_of_the_channel_faces": {"bonds_to_insulator_anions": 2.562, "bonds_to_insulator_cations": 0.188, "bonds_along_the_face": 0.0, "share_with_under_four_bonds": 0.0}, "largest_force_left_ev_angstrom": 0.157, "quench_ps": 13.8, "structure_from_learned_potential": {"lattice_angstrom": [[12.219, 0.0, 0.0], [0.0, 12.219, 0.0], [0.0, 0.0, 34.702]], "sites_fractional": [["In", 0.0158, 0.0055, 0.4341], ["In", 0.2623, 0.2612, 0.4293], ["In", 0.9846, 0.4834, 0.4386], ["In", 0.2823, 0.761, 0.4378], ["In", 0.4985, 0.9972, 0.4392], ["In", 0.7417, 0.2392, 0.4331], ["In", 0.5222, 0.5042, 0.4435], ["In", 0.7268, 0.721, 0.4455], ["As", 0.1229, 0.3827, 0.3936], ["As", 0.3792, 0.1193, 0.3932], ["As", 0.132, 0.8646, 0.3962], ["As", 0.3927, 0.6223, 0.3971], ["As", 0.6264, 0.3787, 0.3945], ["As", 0.8753, 0.1164, 0.394], ["As", 0.624, 0.8647, 0.3992], ["As", 0.872, 0.6264, 0.3988], ["In", 0.9991, 0.249, 0.3515], ["In", 0.2476, 0.9977, 0.3514], ["In", 0.9981, 0.7472, 0.3525], ["In", 0.2566, 0.5067, 0.3523], ["In", 0.5013, 0.2513, 0.3516], ["In", 0.7441, 0.9916, 0.3525], ["In", 0.5029, 0.752, 0.3512], ["In", 0.7532, 0.5025, 0.3518], ["As", 0.125, 0.125, 0.3081], ["As", 0.375, 0.375, 0.3081], ["As", 0.125, 0.625, 0.3081], ["As", 0.375, 0.875, 0.3081], ["As", 0.625, 0.125, 0.3081], ["As", 0.875, 0.375, 0.3081], ["As", 0.625, 0.625, 0.3081], ["As", 0.875, 0.875, 0.3081], ["In", 0.0, 0.0, 0.2641], ["In", 0.25, 0.25, 0.2641], ["In", 0.0, 0.5, 0.2641], ["In", 0.25, 0.75, 0.2641], ["In", 0.5, 0.0, 0.2641], ["In", 0.75, 0.25, 0.2641], ["In", 0.5, 0.5, 0.2641], ["In", 0.75, 0.75, 0.2641], ["As", 0.125, 0.375, 0.2201], ["As", 0.375, 0.125, 0.2201], ["As", 0.125, 0.875, 0.2201], ["As", 0.375, 0.625, 0.2201], ["As", 0.625, 0.375, 0.2201], ["As", 0.875, 0.125, 0.2201], ["As", 0.625, 0.875, 0.2201], ["As", 0.875, 0.625, 0.2201], ["In", 0.0, 0.25, 0.1761], ["In", 0.25, 0.0, 0.1761], ["In", 0.0, 0.75, 0.1761], ["In", 0.25, 0.5, 0.1761], ["In", 0.5, 0.25, 0.1761], ["In", 0.75, 0.0, 0.1761], ["In", 0.5, 0.75, 0.1761], ["In", 0.75, 0.5, 0.1761], ["As", 0.125, 0.125, 0.132], ["As", 0.375, 0.375, 0.132], ["As", 0.125, 0.625, 0.132], ["As", 0.375, 0.875, 0.132], ["As", 0.625, 0.125, 0.132], ["As", 0.875, 0.375, 0.132], ["As", 0.625, 0.625, 0.132], ["As", 0.875, 0.875, 0.132], ["In", 0.0033, 0.9973, 0.0874], ["In", 0.2433, 0.2585, 0.0885], ["In", 0.9977, 0.5021, 0.0872], ["In", 0.2456, 0.7546, 0.0887], ["In", 0.5087, 0.9968, 0.0862], ["In", 0.7416, 0.2547, 0.0866], ["In", 0.496, 0.5008, 0.0877], ["In", 0.7475, 0.7538, 0.0889], ["As", 0.1219, 0.3822, 0.041], ["As", 0.3786, 0.1389, 0.0476], ["As", 0.1204, 0.868, 0.0426], ["As", 0.3731, 0.6341, 0.045], ["As", 0.6037, 0.369, 0.041], ["As", 0.8727, 0.1242, 0.0448], ["As", 0.6328, 0.8693, 0.0405], ["As", 0.8782, 0.6393, 0.0449], ["In", 0.0228, 0.2218, 0.0032], ["In", 0.2687, 0.9937, 0.0094], ["In", 0.9767, 0.7612, 0.9903], ["In", 0.2248, 0.5438, 0.0013], ["In", 0.4468, 0.2702, 0.9911], ["In", 0.7777, 0.9869, 0.9963], ["In", 0.4962, 0.7457, 0.9958], ["In", 0.7307, 0.5189, 0.0123], ["O", 0.1466, 0.1862, 0.5595], ["O", 0.6355, 0.7645, 0.6111], ["O", 0.4877, 0.834, 0.5448], ["O", 0.749, 0.494, 0.7036], ["Ta", 0.004, 0.119, 0.8433], ["Ta", 0.1378, 0.1522, 0.5024], ["O", 0.1696, 0.0168, 0.6477], ["Zr", 0.0488, 0.4141, 0.8639], ["Ta", 0.5009, 0.2809, 0.7408], ["O", 0.904, 0.0744, 0.5556], ["O", 0.7509, 0.2473, 0.5025], ["O", 0.9925, 0.4317, 0.8096], ["O", 0.4259, 0.1216, 0.9554], ["O", 0.9124, 0.9743, 0.7485], ["Zr", 0.132, 0.6877, 0.9205], ["Ta", 0.4926, 0.114, 0.8296], ["Zr", 0.7769, 0.6919, 0.7865], ["O", 0.2201, 0.0475, 0.9215], ["O", 0.9629, 0.711, 0.9273], ["O", 0.498, 0.2514, 0.5066], ["O", 0.4601, 0.0003, 0.8978], ["Ta", 0.9085, 0.1371, 0.6016], ["Ta", 0.8453, 0.6091, 0.7002], ["Zr", 0.9545, 0.5961, 0.5402], ["Ta", 0.9799, 0.388, 0.6142], ["Ta", 0.143, 0.789, 0.8229], ["Ta", 0.8787, 0.3327, 0.5076], ["Ta", 0.0457, 0.8855, 0.631], ["Ta", 0.3149, 0.9239, 0.6277], ["O", 0.6407, 0.3281, 0.7313], ["O", 0.98, 0.1665, 0.7917], ["Ta", 0.8735, 0.756, 0.8817], ["O", 0.0722, 0.9271, 0.5775], ["O", 0.2652, 0.8815, 0.8158], ["O", 0.3178, 0.267, 0.906], ["Ta", 0.259, 0.0333, 0.7995], ["O", 0.6702, 0.3334, 0.6504], ["Ta", 0.3444, 0.1176, 0.9072], ["O", 0.4119, 0.0345, 0.7895], ["O", 0.0642, 0.8293, 0.7773], ["O", 0.571, 0.609, 0.5669], ["O", 0.9851, 0.544, 0.7085], ["O", 0.6279, 0.3765, 0.5711], ["O", 0.3625, 0.6577, 0.5703], ["O", 0.377, 0.3795, 0.4519], ["Zr", 0.8766, 0.138, 0.7477], ["O", 0.8123, 0.4592, 0.5305], ["Zr", 0.3643, 0.9312, 0.5219], ["Ta", 0.7542, 0.9855, 0.8238], ["O", 0.9975, 0.9722, 0.4935], ["Ta", 0.7625, 0.3353, 0.6923], ["Zr", 0.0991, 0.8702, 0.5276], ["O", 0.3386, 0.1077, 0.8495], ["O", 0.2958, 0.485, 0.521], ["Ta", 0.8486, 0.3416, 0.9314], ["O", 0.8184, 0.4241, 0.973], ["O", 0.2711, 0.2101, 0.6319], ["O", 0.9792, 0.7575, 0.5254], ["O", 0.6408, 0.4937, 0.9134], ["O", 0.5606, 0.4259, 0.8469], ["O", 0.8236, 0.8924, 0.8668], ["O", 0.7563, 0.0838, 0.7811], ["O", 0.035, 0.1006, 0.7105], ["Ta", 0.2815, 0.4136, 0.9252], ["O", 0.2529, 0.2514, 0.4935], ["O", 0.1755, 0.6492, 0.8051], ["O", 0.2456, 0.5659, 0.9409], ["Ta", 0.2344, 0.3432, 0.7811], ["O", 0.2096, 0.4228, 0.8263], ["O", 0.6165, 0.1345, 0.4511], ["O", 0.8104, 0.6565, 0.6505], ["Ta", 0.0683, 0.9887, 0.9412], ["O", 0.7474, 0.7093, 0.9064], ["O", 0.8626, 0.557, 0.7662], ["O", 0.3501, 0.4893, 0.8814], ["O", 0.0431, 0.7872, 0.8639], ["O", 0.8673, 0.3585, 0.4537], ["O", 0.7941, 0.6469, 0.5614], ["O", 0.888, 0.3304, 0.74], ["O", 0.9917, 0.4823, 0.4986], ["Zr", 0.6511, 0.5145, 0.5334], ["Ta", 0.3912, 0.3603, 0.5066], ["O", 0.5758, 0.8258, 0.9403], ["O", 0.5494, 0.662, 0.8717], ["O", 0.0517, 0.2496, 0.8627], ["O", 0.6094, 0.015, 0.8381], ["O", 0.5268, 0.2179, 0.7929], ["Ta", 0.4937, 0.7359, 0.5843], ["O", 0.5034, 0.3425, 0.9394], ["Ta", 0.5195, 0.9651, 0.9465], ["O", 0.7213, 0.2793, 0.9082], ["O", 0.6527, 0.592, 0.4754], ["O", 0.9448, 0.7813, 0.619], ["O", 0.1176, 0.564, 0.8757], ["O", 0.8915, 0.3772, 0.6576], ["O", 0.3158, 0.3812, 0.978], ["O", 0.2518, 0.718, 0.8715], ["Ta", 0.0526, 0.9358, 0.7367], ["O", 0.4877, 0.0326, 0.5011], ["O", 0.1936, 0.997, 0.7514], ["O", 0.1078, 0.6585, 0.9794], ["O", 0.7942, 0.8216, 0.4838], ["O", 0.4084, 0.9114, 0.9826], ["O", 0.8612, 0.6749, 0.8364], ["O", 0.8034, 0.7291, 0.7297], ["O", 0.2082, 0.0126, 0.5118], ["Ta", 0.2517, 0.6287, 0.5317], ["O", 0.4702, 0.6426, 0.9477], ["O", 0.0474, 0.8682, 0.6894], ["O", 0.6482, 0.0379, 0.9616], ["O", 0.0027, 0.2351, 0.5041], ["O", 0.8002, 0.8728, 0.5741], ["Ta", 0.13, 0.1448, 0.6715], ["O", 0.6054, 0.1488, 0.5635], ["O", 0.7518, 0.853, 0.7967], ["O", 0.923, 0.2973, 0.5751], ["O", 0.3742, 0.8836, 0.4641], ["O", 0.0079, 0.0406, 0.8972], ["O", 0.1355, 0.8529, 0.9379], ["Zr", 0.8407, 0.9257, 0.5219], ["Ta", 0.6098, 0.1324, 0.5088], ["O", 0.4295, 0.326, 0.6938], ["O", 0.6652, 0.6417, 0.9793], ["O", 0.1381, 0.4011, 0.6057], ["O", 0.7963, 0.1864, 0.6988], ["Ta", 0.9709, 0.4487, 0.7566], ["O", 0.2256, 0.1956, 0.7896], ["O", 0.0388, 0.2221, 0.6334], ["Ta", 0.2256, 0.2832, 0.5886], ["Ta", 0.3986, 0.1831, 0.6717], ["O", 0.1202, 0.0237, 0.8294], ["O", 0.7654, 0.1758, 0.6126], ["O", 0.1128, 0.0822, 0.9839], ["O", 0.9507, 0.0177, 0.6332], ["Ta", 0.6111, 0.6417, 0.9273], ["O", 0.5218, 0.2151, 0.8722], ["O", 0.7187, 0.0242, 0.5099], ["O", 0.9096, 0.4304, 0.8941], ["O", 0.1269, 0.3955, 0.7476], ["O", 0.1181, 0.6119, 0.5545], ["O", 0.3898, 0.5902, 0.8131], ["Ta", 0.5319, 0.57, 0.8316], ["O", 0.4951, 0.2137, 0.6293], ["O", 0.6322, 0.6161, 0.7949], ["O", 0.9442, 0.2384, 0.9498], ["O", 0.4835, 0.1428, 0.7175], ["O", 0.951, 0.521, 0.5933], ["O", 0.2521, 0.8047, 0.5305], ["O", 0.2502, 0.1904, 0.7003], ["O", 0.2186, 0.6598, 0.4792], ["O", 0.5118, 0.4637, 0.5042], ["O", 0.1925, 0.824, 0.6294], ["O", 0.1277, 0.1321, 0.4479], ["Ta", 0.7855, 0.7428, 0.6028], ["Ta", 0.6262, 0.2555, 0.603], ["O", 0.1386, 0.3838, 0.9159], ["O", 0.379, 0.365, 0.7662], ["Ta", 0.2621, 0.5799, 0.8477], ["O", 0.4197, 0.812, 0.6264], ["O", 0.8528, 0.0891, 0.8477], ["O", 0.3489, 0.316, 0.5615], ["Ta", 0.5854, 0.3469, 0.8962], ["O", 0.3827, 0.0265, 0.6612], ["O", 0.3322, 0.9809, 0.5796], ["O", 0.9322, 0.926, 0.9686]]}, "structure_after_r2scan": {"lattice_angstrom": [[12.219, 0.0, 0.0], [0.0, 12.219, 0.0], [0.0, 0.0, 34.702]], "sites_fractional": [["In", 0.0177, 0.003, 0.4365], ["In", 0.2625, 0.2586, 0.4322], ["In", 0.9819, 0.4765, 0.4389], ["In", 0.2875, 0.7568, 0.4401], ["In", 0.4986, 0.9942, 0.4404], ["In", 0.7397, 0.2351, 0.4341], ["In", 0.5113, 0.5011, 0.4466], ["In", 0.721, 0.712, 0.4472], ["As", 0.1238, 0.3785, 0.3947], ["As", 0.3789, 0.1184, 0.3946], ["As", 0.1335, 0.8604, 0.3985], ["As", 0.3935, 0.6207, 0.3964], ["As", 0.6224, 0.3774, 0.3968], ["As", 0.8766, 0.1135, 0.3954], ["As", 0.625, 0.8614, 0.4001], ["As", 0.8705, 0.6235, 0.4], ["In", 0.9982, 0.2473, 0.3522], ["In", 0.2469, 0.9963, 0.3526], ["In", 0.9975, 0.7465, 0.3535], ["In", 0.2547, 0.505, 0.3528], ["In", 0.5006, 0.2505, 0.3523], ["In", 0.7442, 0.9906, 0.3534], ["In", 0.5033, 0.7523, 0.3513], ["In", 0.7501, 0.4997, 0.3529], ["As", 0.125, 0.125, 0.3081], ["As", 0.375, 0.375, 0.3081], ["As", 0.125, 0.625, 0.3081], ["As", 0.375, 0.875, 0.3081], ["As", 0.625, 0.125, 0.3081], ["As", 0.875, 0.375, 0.3081], ["As", 0.625, 0.625, 0.3081], ["As", 0.875, 0.875, 0.3081], ["In", 0.0, 0.0, 0.2641], ["In", 0.25, 0.25, 0.2641], ["In", 0.0, 0.5, 0.2641], ["In", 0.25, 0.75, 0.2641], ["In", 0.5, 0.0, 0.2641], ["In", 0.75, 0.25, 0.2641], ["In", 0.5, 0.5, 0.2641], ["In", 0.75, 0.75, 0.2641], ["As", 0.125, 0.375, 0.2201], ["As", 0.375, 0.125, 0.2201], ["As", 0.125, 0.875, 0.2201], ["As", 0.375, 0.625, 0.2201], ["As", 0.625, 0.375, 0.2201], ["As", 0.875, 0.125, 0.2201], ["As", 0.625, 0.875, 0.2201], ["As", 0.875, 0.625, 0.2201], ["In", 0.0, 0.25, 0.1761], ["In", 0.25, 0.0, 0.1761], ["In", 0.0, 0.75, 0.1761], ["In", 0.25, 0.5, 0.1761], ["In", 0.5, 0.25, 0.1761], ["In", 0.75, 0.0, 0.1761], ["In", 0.5, 0.75, 0.1761], ["In", 0.75, 0.5, 0.1761], ["As", 0.125, 0.125, 0.132], ["As", 0.375, 0.375, 0.132], ["As", 0.125, 0.625, 0.132], ["As", 0.375, 0.875, 0.132], ["As", 0.625, 0.125, 0.132], ["As", 0.875, 0.375, 0.132], ["As", 0.625, 0.625, 0.132], ["As", 0.875, 0.875, 0.132], ["In", 0.007, 0.996, 0.0864], ["In", 0.2425, 0.2569, 0.0872], ["In", 0.9941, 0.5041, 0.0875], ["In", 0.244, 0.757, 0.0878], ["In", 0.5042, 0.001, 0.0859], ["In", 0.7407, 0.256, 0.0864], ["In", 0.4967, 0.5002, 0.0872], ["In", 0.7455, 0.7565, 0.089], ["As", 0.1152, 0.3827, 0.0418], ["As", 0.3752, 0.1363, 0.0446], ["As", 0.1271, 0.8737, 0.039], ["As", 0.3735, 0.6345, 0.0454], ["As", 0.6078, 0.3731, 0.0388], ["As", 0.8737, 0.126, 0.0464], ["As", 0.6329, 0.8764, 0.0412], ["As", 0.8769, 0.6433, 0.0449], ["In", 0.0119, 0.2301, 0.0017], ["In", 0.2782, 0.9953, 0.9989], ["In", 0.9801, 0.7572, 0.9898], ["In", 0.2228, 0.5404, 0.0035], ["In", 0.4489, 0.2769, 0.9918], ["In", 0.7835, 0.9895, 0.9978], ["In", 0.4952, 0.7533, 0.9985], ["In", 0.7265, 0.5323, 0.01], ["O", 0.1541, 0.1912, 0.5618], ["O", 0.6338, 0.7613, 0.614], ["O", 0.4854, 0.8285, 0.5472], ["O", 0.7522, 0.4898, 0.7073], ["Ta", 0.0152, 0.1222, 0.844], ["Ta", 0.1394, 0.1479, 0.5059], ["O", 0.1694, 0.0135, 0.6489], ["Zr", 0.0534, 0.4098, 0.8675], ["Ta", 0.5052, 0.2703, 0.7445], ["O", 0.9108, 0.0681, 0.5578], ["O", 0.751, 0.2429, 0.5047], ["O", 0.0012, 0.4336, 0.8118], ["O", 0.4454, 0.133, 0.9529], ["O", 0.9343, 0.9819, 0.7625], ["Zr", 0.1369, 0.6852, 0.9213], ["Ta", 0.4935, 0.1098, 0.8363], ["Zr", 0.784, 0.6991, 0.7844], ["O", 0.2436, 0.031, 0.9367], ["O", 0.9677, 0.7088, 0.9273], ["O", 0.5041, 0.2536, 0.506], ["O", 0.4771, 0.0182, 0.8938], ["Ta", 0.908, 0.1358, 0.6029], ["Ta", 0.8522, 0.6017, 0.7009], ["Zr", 0.9478, 0.5935, 0.5402], ["Ta", 0.9844, 0.3866, 0.6156], ["Ta", 0.151, 0.7773, 0.8239], ["Ta", 0.8779, 0.3279, 0.5091], ["Ta", 0.0425, 0.8828, 0.6346], ["Ta", 0.3127, 0.9153, 0.6308], ["O", 0.6457, 0.3146, 0.7334], ["O", 0.9899, 0.1846, 0.7947], ["Ta", 0.8782, 0.7551, 0.8812], ["O", 0.0707, 0.9115, 0.5802], ["O", 0.2692, 0.8748, 0.8182], ["O", 0.2927, 0.2566, 0.9112], ["Ta", 0.2662, 0.027, 0.8019], ["O", 0.6723, 0.3259, 0.6527], ["Ta", 0.3454, 0.1184, 0.9104], ["O", 0.4207, 0.0249, 0.7962], ["O", 0.0756, 0.8157, 0.7774], ["O", 0.5701, 0.6034, 0.5711], ["O", 0.9923, 0.5383, 0.7089], ["O", 0.6264, 0.3724, 0.5737], ["O", 0.3604, 0.652, 0.5711], ["O", 0.3721, 0.381, 0.4559], ["Zr", 0.8922, 0.1449, 0.75], ["O", 0.8103, 0.4549, 0.5317], ["Zr", 0.3615, 0.9246, 0.5237], ["Ta", 0.7656, 0.9916, 0.8228], ["O", 0.9951, 0.9583, 0.4946], ["Ta", 0.7656, 0.3328, 0.6941], ["Zr", 0.0959, 0.8568, 0.5298], ["O", 0.3308, 0.0993, 0.8535], ["O", 0.2755, 0.4609, 0.5308], ["Ta", 0.8299, 0.3495, 0.9308], ["O", 0.8153, 0.4496, 0.9683], ["O", 0.2698, 0.209, 0.6344], ["O", 0.9627, 0.757, 0.5265], ["O", 0.6139, 0.5103, 0.915], ["O", 0.5701, 0.4387, 0.8447], ["O", 0.831, 0.892, 0.8665], ["O", 0.766, 0.0936, 0.7813], ["O", 0.0388, 0.0965, 0.7129], ["Ta", 0.286, 0.4127, 0.9297], ["O", 0.2588, 0.2414, 0.496], ["O", 0.1816, 0.6365, 0.8065], ["O", 0.2565, 0.5659, 0.9427], ["Ta", 0.2407, 0.3371, 0.7828], ["O", 0.2168, 0.4156, 0.8284], ["O", 0.6182, 0.1269, 0.4529], ["O", 0.8113, 0.6405, 0.6505], ["Ta", 0.0649, 0.985, 0.9441], ["O", 0.7552, 0.7049, 0.9072], ["O", 0.8728, 0.561, 0.7668], ["O", 0.3565, 0.4775, 0.8828], ["O", 0.0484, 0.7812, 0.8639], ["O", 0.8663, 0.3519, 0.4551], ["O", 0.7892, 0.64, 0.5638], ["O", 0.8928, 0.3322, 0.743], ["O", 0.989, 0.4807, 0.4989], ["Zr", 0.6482, 0.5099, 0.5367], ["Ta", 0.3921, 0.3548, 0.5107], ["O", 0.5983, 0.8413, 0.9308], ["O", 0.5568, 0.6744, 0.8681], ["O", 0.0722, 0.247, 0.8653], ["O", 0.6262, 0.0284, 0.8405], ["O", 0.5254, 0.2096, 0.7966], ["Ta", 0.4915, 0.7309, 0.5869], ["O", 0.4647, 0.3647, 0.9375], ["Ta", 0.5395, 0.9747, 0.9424], ["O", 0.6909, 0.2982, 0.9122], ["O", 0.6468, 0.5832, 0.4777], ["O", 0.9373, 0.7808, 0.6246], ["O", 0.1231, 0.5601, 0.8772], ["O", 0.8928, 0.3804, 0.6585], ["O", 0.3065, 0.3798, 0.9835], ["O", 0.2581, 0.7105, 0.8721], ["Ta", 0.0614, 0.9324, 0.7409], ["O", 0.4848, 0.0297, 0.5034], ["O", 0.2045, 0.9886, 0.7529], ["O", 0.1077, 0.65, 0.9793], ["O", 0.7781, 0.8173, 0.4859], ["O", 0.4324, 0.9178, 0.9787], ["O", 0.8618, 0.6773, 0.8356], ["O", 0.8142, 0.7289, 0.7277], ["O", 0.2029, 0.006, 0.5156], ["Ta", 0.2544, 0.6136, 0.5328], ["O", 0.4627, 0.6834, 0.9446], ["O", 0.0393, 0.8703, 0.693], ["O", 0.6627, 0.0459, 0.9613], ["O", 0.0044, 0.2322, 0.5066], ["O", 0.7999, 0.8653, 0.5759], ["Ta", 0.1296, 0.1416, 0.6721], ["O", 0.5962, 0.1465, 0.5651], ["O", 0.7557, 0.8592, 0.7956], ["O", 0.9237, 0.2952, 0.5772], ["O", 0.3774, 0.8814, 0.4655], ["O", 0.0274, 0.0445, 0.8986], ["O", 0.1361, 0.8483, 0.9403], ["Zr", 0.8395, 0.915, 0.5233], ["Ta", 0.609, 0.1262, 0.5107], ["O", 0.432, 0.3166, 0.6972], ["O", 0.6494, 0.6539, 0.9792], ["O", 0.1436, 0.3998, 0.6087], ["O", 0.8139, 0.1876, 0.6996], ["Ta", 0.9791, 0.4488, 0.759], ["O", 0.2367, 0.1881, 0.7905], ["O", 0.0371, 0.2216, 0.6355], ["Ta", 0.2361, 0.2863, 0.5906], ["Ta", 0.3978, 0.1763, 0.6752], ["O", 0.121, 0.0199, 0.8277], ["O", 0.7625, 0.1689, 0.6126], ["O", 0.0945, 0.0892, 0.9835], ["O", 0.954, 0.0189, 0.6354], ["Ta", 0.6036, 0.6664, 0.9252], ["O", 0.4996, 0.2326, 0.873], ["O", 0.7197, 0.0218, 0.5141], ["O", 0.9039, 0.4164, 0.8908], ["O", 0.1334, 0.3917, 0.7497], ["O", 0.113, 0.6269, 0.5504], ["O", 0.3942, 0.5887, 0.8142], ["Ta", 0.5411, 0.581, 0.8281], ["O", 0.4958, 0.2055, 0.633], ["O", 0.6374, 0.6267, 0.7899], ["O", 0.9151, 0.2422, 0.952], ["O", 0.4807, 0.1332, 0.7211], ["O", 0.958, 0.5183, 0.5927], ["O", 0.2503, 0.7968, 0.5267], ["O", 0.2494, 0.1835, 0.7022], ["O", 0.2567, 0.6335, 0.4794], ["O", 0.4984, 0.47, 0.5098], ["O", 0.1888, 0.8184, 0.6352], ["O", 0.1297, 0.1284, 0.4512], ["Ta", 0.7826, 0.7368, 0.6053], ["Ta", 0.6234, 0.2495, 0.605], ["O", 0.1385, 0.3908, 0.9206], ["O", 0.3847, 0.3617, 0.7683], ["Ta", 0.2693, 0.5705, 0.8493], ["O", 0.4168, 0.8014, 0.6295], ["O", 0.8651, 0.0906, 0.849], ["O", 0.368, 0.3034, 0.5659], ["Ta", 0.5612, 0.3689, 0.8961], ["O", 0.3809, 0.0188, 0.6636], ["O", 0.3267, 0.9678, 0.582], ["O", 0.9293, 0.9231, 0.9676]]}, "definitions": "The barrier for holes is the channel's valence edge less the insulator's, and that for electrons is the insulator's conduction edge less the channel's. By our own rule, the glass's valence edge passes over one filled level for every 20 anions, which in oxides usually puts it 0.2 to 0.7 eV under the highest, and with nitrogen can put it further. Its conduction edge passes over up to as many empty levels that are spread over fewer than ten atoms.", "run_times": ["r²SCAN and HSE06 on the channel's crystal in our DFT code (8 atoms): 52 s on 16 vCPUs (AMD EPYC).", "melt, quench and vibrations of the glass with PET-MAD, 6 runs (102 atoms): 1,715 to 2,335 s each on 4 vCPUs (AMD EPYC).", "r²SCAN relaxation of the glass in our DFT code, 6 runs (102 atoms): 155 to 706 s each on 16 vCPUs (AMD EPYC, Intel Xeon).", "levels of the glass in our DFT code, once with HSE06 and twice with dielectric-dependent PBE0, 6 runs (102 atoms): 249 to 494 s each on 16 vCPUs (AMD EPYC, Intel Xeon).", "melt and quench of the insulator on the channel with PET-MAD, 10 runs (253 atoms): 790 to 1,786 s each on 16 vCPUs (AMD EPYC, Intel Xeon).", "r²SCAN relaxation of the stack in our DFT code, 10 runs (253 atoms): 319 to 765 s each on 16 vCPUs (AMD EPYC, Intel Xeon)."]}